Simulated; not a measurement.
{"formula": "Li2PbSnCl6", "space_group": "R3", "property": "refractive index and optical absorption", "method": {"name": "r²SCAN with spin–orbit coupling, by independent particles, with the shift that would give HSE06's gap without the coupling, and without excitons, local fields or phonons", "program": "dft", "known_error": "In our tests it missed 15 measured gaps of compounds of Tl, Pb or Bi by 0.4 eV on average, mostly too low, and eight refractive indices were 4% too high."}, "notes": ["Each transition is smeared by 0.1 eV, which limits how well an onset is placed.", "If this is a halide perovskite, its gap with the coupling is far too narrow: in our tests by 0.5 eV with germanium, and in static cubic cells by 1.1 to 2.1 with tin and 1.5 with lead.", "The remaining notes are on the crystal's structure and ground state.", "Without spin–orbit coupling, the gap in r²SCAN+rVV10 of a halide of Tl or Pb is typically about 10% too narrow.", "With spin–orbit coupling a gap in r²SCAN+rVV10 is usually too narrow, so it needn't be nearer the real one than the gap without."], "structure": {"cell": {"a": 6.884, "c": 17.354}, "sites": [["Li", "3a", 0, 0, 0], ["Li", "3a", 0, 0, 0.4933], ["Pb", "3a", 0, 0, 0.2042], ["Sn", "3a", 0, 0, 0.699], ["Cl", "9b", 0.0088, 0.4168, 0.7581], ["Cl", "9b", 0.0132, 0.5929, 0.2601]], "relaxed_in": "r²SCAN+rVV10", "starting_structure": "a calculated one from the Alexandria database"}, "values": {"refractive_index_at_long_wavelengths": 2.01, "electronic_permittivity": 4.06, "refractive_index_at_589_nm": 2.09, "refractive_index_at_589_nm_by_polarisation": {"across c": 2.1, "along c": 2.07}, "birefringence_at_long_wavelengths": 0.027, "birefringence_at_589_nm": 0.034, "abbe_number": 19, "onset_of_direct_absorption_at_1_per_μm_eV": 3.92, "onset_above_band_gap_eV": 0.1, "onset_of_direct_absorption_at_10_per_μm_eV": 4.01, "direct_absorption_at_589_nm_per_μm": 0, "efficiency_of_an_ideal_solar_cell_0.5_μm_thick_by_direct_absorption_percent": 0.1}, "ground_state": {"method": "r²SCAN+rVV10", "program": "dft", "energy_above_hull_meV_per_atom": 31, "magnetic_order": "none"}, "notes_on_the_results": {"notes": ["Every transition is moved up by 0.54 eV, which without the coupling would make the least direct gap 4.53 eV, as in HSE06. The coupling narrows r²SCAN's least direct gap by 0.62 eV, to 3.38 eV, which the shift makes 3.92 eV. It narrows r²SCAN's band gap by 0.59 eV, and the same change turns the 4.41 eV in HSE06 into 3.82 eV.", "Up to 11 eV, the mean ε₂, smoothed by 0.1 eV, has peaks of 1.2 at 4.1 eV, 4.6 at 4.8 eV, 5.7 at 5.6 eV and 5.1 at 7.0 eV.", "Without the coupling, by the same functional and shift, absorption would reach 1 per μm at 4.53 eV, which is 0.12 eV above its band gap of 4.41 eV; the index at 589 nm would be 2.06; the Abbe number would be 21.1; a film's efficiency would be 0.0%."]}, "run_times": {"this_property": ["r²SCAN single point, 2 runs (10 atoms): 5 s (50 k-points) and 16 s (196 k-points) on 4 vCPUs.", "r²SCAN single point with band energies, 3 runs (10 atoms, 50 k-points): from 6 s (bands at 25 k-points) to 9 s (bands at 15 k-points) on 4 vCPUs, summing to 22 s.", "HSE06 single point with band energies (10 atoms, 3×3×3 k-mesh, bands at 4 k-points): 10 s on 16 vCPUs (AMD EPYC).", "r²SCAN+SOC single point with band energies (10 atoms, 50 k-points, with a search for the band edges over many further k-points): 9 s on 16 vCPUs (AMD EPYC).", "r²SCAN+SOC single point with independent-particle optics (10 atoms, 98 k-points, 2,646-point k-mesh for the optics, 166 bands): 2.8 min on 16 vCPUs (AMD EPYC).", "r²SCAN single point with independent-particle optics (10 atoms, 98 k-points, 2,646-point k-mesh for the optics, 83 bands): 46 s on 16 vCPUs (Intel Xeon).", "r²SCAN single point with independent-particle optics (10 atoms, 4×4×4 k-mesh, 83 bands, k·p interpolation between the k-points): 21 s on 4 vCPUs (AMD EPYC).", "Together these used 66 vCPU-minutes."]}}